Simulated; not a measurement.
{"formula": "ScAuGaAl", "space_group": "Pmmm", "property": "plasma frequency and Fermi velocity", "method": {"name": "r²SCAN", "program": "The DFT code and BoltzTraP2 26.3.1", "known_error": "In our tests on 28 metals, its plasma frequencies missed the measured ones by 13% in the median and were mostly too high, most of all in the magnets Fe and FeSn, at 1.7 and 2.6 times the measured."}, "notes": ["BoltzTraP2 interpolated the bands from 468 irreducible k-points. The sums over the Fermi surface are at 300 K, without spin–orbit coupling. The plasma frequency is Drude's, unscreened. All electrons are taken to have one mean free path λ, which isn't calculated. Correlations that make electrons heavier are left out."], "structure": {"cell": {"a": 4.006, "b": 4.098, "c": 4.196}, "sites": [["Sc", "1a", 0, 0, 0], ["Au", "1d", 0.5, 0, 0.5], ["Ga", "1f", 0.5, 0.5, 0], ["Al", "1g", 0, 0.5, 0.5]], "relaxed_in": "r²SCAN", "starting_structure": "a calculated one from the Alexandria database"}, "values": {"plasma_frequency_eV": 6.08, "rms_fermi_velocity_1e5_m_per_s": 8.24, "resistivity_times_mean_free_path_1e-16_ohm_m2": 11.4, "lowest_plasma_frequency_eV": 5.92, "highest_plasma_frequency_eV": 6.33, "resistivity_times_mean_free_path_along_best_axis_1e-16_ohm_m2": 10.4, "resistivity_times_mean_free_path_along_worst_axis_1e-16_ohm_m2": 12.0}, "ground_state": {"method": "r²SCAN", "program": "dft", "energy_above_hull_meV_per_atom": 106, "magnetic_order": "none"}, "notes_on_the_results": {"notes": ["The plasma frequency is 6.33 eV along c, 5.99 along a and 5.92 along b, with a root mean square of 6.08. On their own k-mesh, these sums have 0.36 states per eV and atom at the Fermi level.", "The resistivity times λ is 10.4 × 10⁻¹⁶ Ω m² along c, 11.8 along a and 12.0 along b, with a harmonic mean of 11.4."]}, "run_times": {"this_property": ["r²SCAN single point with band energies, 3 runs (4 atoms, 640 k-points): from 9 s (bands at 189 k-points) to 14 s (bands at 468 k-points) on 4 vCPUs (AMD EPYC), summing to 36 s.", "BoltzTraP2, band interpolation and Boltzmann transport, 2 runs (4 atoms, 5 bands): 12 s (468 irreducible k-points) and 13 s (189 irreducible k-points) on 4 vCPUs (Intel Xeon).", "Together these used 4.1 vCPU-minutes."]}}